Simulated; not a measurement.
{"formula": "YRu2RhC", "space_group": "P4/mmm", "property": "Bader charges", "method": {"name": "r²SCAN, with Bader's analysis of the density", "program": "our DFT code", "known_error": "In our tests on over 100 crystals, our DFT code's and VASP's mean charges of an element differed by 0.01 e in the median, and by about 0.3 e at most, in perchlorates, where our DFT code's match a calculation with all the electrons."}, "notes": ["A Bader charge is not an oxidation state: in a salt it's usually smaller, and in an alloy it also counts how the atoms share the space.", "Our own script averages the atoms' charges, and gives any maximum of the density on a bond between two like atoms of a non-metal or metalloid to those atoms.", "Electrons between the atoms, as in an electride, count as an atom's unless the density has a maximum there."], "values": {"mean_charges_e": {"Y": 1.68, "Ru": -0.18, "Rh": -0.34, "C": -0.98}, "mean_basin_volumes_Å3": {"Y": 12.9, "Ru": 16.7, "Rh": 16.7, "C": 7.9}}, "structure": {"cell": {"a": 4.145, "c": 4.126}, "sites": [["Y", "1a", 0, 0, 0], ["Ru", "2e", 0, 0.5, 0.5], ["Rh", "1c", 0.5, 0.5, 0], ["C", "1d", 0.5, 0.5, 0.5]], "relaxed_in": "r²SCAN", "starting_structure": "a calculated one from the Alexandria database"}, "ground_state": {"method": "r²SCAN", "program": "our DFT code", "energy_above_hull_meV_per_atom": 40, "magnetic_order": "none"}, "run_times": {"this_property": ["Our DFT code, r²SCAN single point with Bader charges (5 atoms, 1,152 k-points): 12 s on 4 vCPUs (AMD EPYC)."]}}